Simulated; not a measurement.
{"formula": "NaCu2F8", "space_group": "C2/m", "property": "relaxed structure and formation energy", "method": {"name": "r²SCAN", "program": "dft", "known_error": "On oxides and halides in our tests, it missed measured formation enthalpies by 0.07 eV per atom and volumes by 1% on average. Its competing phases and elements may have used any of our builds. Put on one zero, their energies agreed within 0.13 meV per atom in nine of ten, but about one magnetic run in fifty ended in another state."}, "notes": ["A learned potential took the relaxation's first steps, and DFT finished it. No distortion of lower symmetry was looked for, except any that an order of spins or orbitals brings, so the crystal may be unstable against one.", "The hull is built from a list of measured and predicted phases of these elements, in the same method. Most of those were relaxed by a learned potential and then loosely by DFT, which in a few left the potential's cell as it was.", "In our tests the cohesive energies of 22 transition metals missed by 0.4 eV per atom on average, and a compound carries its elements' errors in proportion.", "The states at the Fermi level are averaged over about 0.1 eV.", "A label such as F1 counts that element's sites, in the structure's order.", "The formation energy is relative to bcc Na, fcc Cu and F₂ molecules.", "Our list of phases has no other structure of this formula, so none was compared.", "Without a U, r²SCAN can turn an insulating oxide or halide with moments into a metal.", "r²SCAN can give a metal moments that are too large, or that the real one lacks, and can choose the wrong order."], "caution": "Some of these results are doubtful; see the notes after them.", "values": {"formation_energy_eV_per_atom": -1.662, "energy_above_hull_meV_per_atom": 121, "cohesive_energy_eV_per_atom": 3.11, "band_gap_eV": 0.0, "states_at_fermi_level_per_eV_per_atom": 0.16, "unenhanced_sommerfeld_coefficient_mJ_per_K2_per_mol_of_atoms": 0.37, "density_g_per_cm3": 3.54, "volume_Å3_per_atom": 12.89, "magnetic_order": "ferromagnetic", "kind_of_order_is_decided_in_this_method": false, "net_moment_μB_per_formula_unit": 1.0, "dimensions_of_bonding": 3, "is_polar": false, "nearest_neighbours_Å": {"Cu–F": 1.73, "Na–F": 2.26}, "neighbours": {"Na": "6 F (2 at 2.26 and 4 at 2.30 Å) [NaF₆ octahedron, angles 81 to 99°]", "Cu": "6 F (4 at 1.73 to 1.83 and 2 at 2.18 to 2.21 Å) [CuF₆ octahedron, uneven bonds, angles 80 to 101°]", "F1": "1 Cu at 1.73 Å and 1 Na at 2.26 Å", "F2": "3 Cu (1 at 1.83, 1 at 2.18 and 1 at 2.21 Å)", "F3": "1 Cu at 1.74 Å and 1 Na at 2.30 Å"}, "shortest_distances_of_other_pairs_Å": {"Cu–Cu": 3.08, "Na–Cu": 3.78}, "lowest_mixture_of_other_formulas": [{"formula": "NaCuF4", "space_group": "Cmc2_1", "share_of_atoms": 0.545, "formation_energy_eV_per_atom": -2.153, "structure_is_from": "our own calculations"}, {"formula": "CuF3", "space_group": "R-3c", "share_of_atoms": 0.364, "formation_energy_eV_per_atom": -1.662, "structure_is_from": "our own calculations"}, {"formula": "F2", "space_group": "C2/c", "share_of_atoms": 0.091, "formation_energy_eV_per_atom": -0.048, "structure_is_from": "the Materials Project"}], "energy_above_that_mixture_meV_per_atom": 121}, "structure": {"cell": {"a": 9.518, "b": 6.908, "c": 4.313, "beta": 91.24}, "sites": [["Na", "2a", 0, 0, 0], ["Cu", "4i", 0.3833, 0, 0.7469], ["F", "4i", 0.2017, 0, 0.7312], ["F", "4i", 0.4239, 0, 0.2453], ["F", "8j", 0.116, 0.2482, 0.2541]], "relaxed_in": "r²SCAN", "before_relaxation": {"source": "a calculated one from the Alexandria database", "space_group": "C2/m", "cell": {"a": 9.649, "b": 6.889, "c": 4.594, "beta": 91.43}, "sites": [["Na", "2a", 0, 0, 0], ["Cu", "4i", 0.3801, 0, 0.7454], ["F", "4i", 0.1971, 0, 0.7289], ["F", "4i", 0.4306, 0, 0.2452], ["F", "8j", 0.12, 0.243, 0.2536]]}}, "notes_on_the_results": {"notes": ["Through its 6 F, Na shares corners with 6 Cu. Through its 6 F, Cu shares edges with 2 Cu, and corners with 3 Na and 2 Cu (Cu–F–Cu 160°).", "The magnetic order is undecided, since the lowest states are too close to rank with confidence.", "Its Fermi level lies about 0.5 eV below a gap of about 0.5 eV, with 1 hole between them for every 11 atoms."]}, "run_times": {"relaxation_and_ground_state": ["The learned potential PET-MAD, first guess at the structure, which DFT may not use (11 atoms): 16 s on 4 vCPUs (Intel Xeon).", "r²SCAN single point, 2 runs (11 atoms): 6 s (192 k-points, light settings) and 9 s (72 k-points, spin-polarised) on 4 vCPUs (AMD EPYC).", "r²SCAN single point, 18 runs (spin-polarised): from 5 s (11 atoms, 192 k-points, light settings) to 40 s (22 atoms, 336 k-points) on 16 vCPUs (Intel Xeon), summing to 4.8 min.", "r²SCAN relaxation, 3 runs (spin-polarised): from 17 s (11 atoms, 672 k-points, 5 steps) to 61 s (22 atoms, 336 k-points, 5 steps) on 16 vCPUs, summing to 1.7 min.", "r²SCAN single point with band energies, 2 runs (11 atoms, 672 k-points, spin-polarised): 23 s (bands at 44 k-points) and 33 s (bands at 418 k-points) on 16 vCPUs (Intel Xeon).", "Together these used 2.0 vCPU-hours."]}}